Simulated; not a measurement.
{"formula": "Ba2ZrVS6", "space_group": "Fm-3m", "property": "plasma frequency and Fermi velocity", "method": {"name": "r²SCAN", "program": "The DFT code and BoltzTraP2 26.3.1", "known_error": "In our tests on 28 metals, its plasma frequencies missed the measured ones by 13% in the median and were mostly too high, most of all in the magnets Fe and FeSn, at 1.7 and 2.6 times the measured."}, "notes": ["BoltzTraP2 interpolated the bands from 1834 irreducible k-points. The sums over the Fermi surface are at 300 K, without spin–orbit coupling. The plasma frequency is Drude's, unscreened. All electrons are taken to have one mean free path λ, which isn't calculated. Correlations that make electrons heavier are left out.", "These are the figures of the magnetic order that is given, and can change much with that order.", "The remaining notes are on the crystal's structure and ground state.", "Without a U, r²SCAN can turn an insulating sulfide or selenide with moments into a metal, as r²SCAN did GaV₄S₈ in our tests, though most such metals had no gap in HSE06 either.", "r²SCAN can give a metal moments that are too large, or that the real one lacks, and can choose the wrong order."], "caution": "Some of these results are doubtful; see the notes after them.", "structure": {"cell": {"a": 9.768}, "sites": [["Ba", "8c", 0.25, 0.25, 0.25], ["Zr", "4a", 0, 0, 0], ["V", "4b", 0.5, 0.5, 0.5], ["S", "24e", 0.2573, 0, 0]], "relaxed_in": "r²SCAN", "starting_structure": "a calculated one from the Alexandria database"}, "values": {"plasma_frequency_eV": 1.07, "rms_fermi_velocity_1e5_m_per_s": 1.96, "resistivity_times_mean_free_path_1e-16_ohm_m2": 92.4, "spin_polarisation_of_current_percent": 77}, "ground_state": {"method": "r²SCAN", "program": "dft", "energy_above_hull_meV_per_atom": 93, "magnetic_order": "ferromagnetic"}, "notes_on_the_results": {"notes": ["The mean plasma frequency is 1.00 eV for the majority spin and 0.37 eV for the minority spin, which add in squares. In these sums the two spins have 0.21 and 0.05 states per eV and atom, with root-mean-square velocities of 2.06 and 1.51 × 10⁵ m/s. With one relaxation time, the current's spin polarisation is 77%, in favour of the majority spin.", "In this method it has few carriers, whose number rests on a slight overlap of the bands, so these figures are only rough.", "The remaining notes are on the crystal's structure and ground state.", "A distortion to a lower symmetry shifts atoms by up to 0.01 Å, which is averaged out in the structure that is given."]}, "run_times": {"this_property": ["r²SCAN single point with band energies, 11 runs (10 atoms, 7×7×7 k-mesh, spin-polarised): from 10 s (bands at 44 k-points) to 77 s (bands at 612 k-points) on 16 vCPUs, summing to 6.6 min.", "BoltzTraP2, band interpolation and Boltzmann transport, 5 runs (10 atoms): from 3 s (14 bands, 44 irreducible k-points) to 24 s (15 bands, 1,834 irreducible k-points) on 4 vCPUs (AMD EPYC), summing to 44 s.", "Together these used 1.8 vCPU-hours."]}}